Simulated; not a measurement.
{"formula": "AgAuSn2Te4", "space_group": "P2/m", "property": "band gap", "method": {"name": "HSE06, without phonons or spin–orbit coupling, but for the values that name the coupling", "program": "dft", "known_error": "In our tests HSE06 closed several narrow gaps, of up to 0.3 eV, and an optical one of 0.75 eV. A zero can also be false where the real crystal has a lower symmetry."}, "notes": ["The calculation keeps the crystal's symmetry, so it could miss a gap that needs orbitals or charges to order, or atoms to pair."], "values": {"band_gap_eV": 0.0, "band_gap_with_spin_orbit_eV": 0.0}, "structure": {"cell": {"a": 7.294, "b": 4.253, "c": 7.389, "beta": 110.03}, "sites": [["Ag", "1a", 0, 0, 0], ["Au", "1f", 0, 0.5, 0.5], ["Sn", "1e", 0.5, 0.5, 0], ["Sn", "1g", 0.5, 0, 0.5], ["Te", "2m", 0.2341, 0, 0.742], ["Te", "2n", 0.2364, 0.5, 0.2465]], "relaxed_in": "r²SCAN+rVV10", "starting_structure": "a calculated one from the Alexandria database"}, "ground_state": {"method": "r²SCAN+rVV10", "program": "dft", "energy_above_hull_meV_per_atom": 23, "band_gap_eV": 0.0, "band_gap_with_spin_orbit_eV": 0.0, "magnetic_order": "none"}, "notes_on_the_results": {"notes": ["When HSE06 is made self-consistent with spin–orbit coupling, there is still no gap."]}, "run_times": {"this_property": ["HSE06 single point with band energies (8 atoms, 80 k-points, bands at 14 k-points): 33 s on 16 vCPUs (AMD EPYC).", "HSE06 single point (8 atoms, 80 k-points): 22 s on 16 vCPUs (AMD EPYC).", "r²SCAN+SOC single point with band energies (8 atoms, 120 k-points, with a search for the band edges over many further k-points): 27 s on 16 vCPUs (AMD EPYC).", "HSE06+SOC single point with band energies (8 atoms, 80 k-points, bands at 4 k-points): 2.7 min on 32 vCPUs (AMD EPYC).", "r²SCAN single point (8 atoms, 48 k-points): 7 s on 4 vCPUs (AMD EPYC).", "r²SCAN single point (8 atoms, 384 k-points): 11 s on 16 vCPUs (AMD EPYC).", "r²SCAN single point with band energies (8 atoms, 224 k-points, bands at 299 k-points): 18 s on 16 vCPUs (AMD EPYC).", "Together these used 2.0 vCPU-hours."]}}